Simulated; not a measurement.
{"formula": "BiSbO4", "space_group": "P2_1/c", "property": "spin–orbit splittings at the band edges", "method": {"name": "r²SCAN with spin–orbit coupling", "program": "dft", "known_error": "In our tests on 11 semiconductors with no atom heavier than tellurium, r²SCAN's split-off energies were typically 5% under the measured ones (in Carrier and Wei, arXiv:cond-mat/0403409), while its gaps are usually too narrow, and its spin splittings have had only one test against measurement (Sakano et al., arXiv:1205.3005)."}, "notes": ["The bands, and so the gap, were made self-consistent with spin–orbit coupling, with no atom moved.", "The crystal has an inversion, which with time reversal keeps every level twofold, so no band's spins are split.", "Coordinates of k are in the reciprocal axes of the conventional cell.", "The remaining notes are on the crystal's structure and ground state.", "With spin–orbit coupling a gap in r²SCAN is usually too narrow, so it needn't be nearer the real one than the gap without."], "caution": "The crystal's structure or ground state is in some doubt; see the notes after the results.", "structure": {"cell": {"a": 5.947, "b": 5.053, "c": 5.757, "beta": 107.1}, "sites": [["Bi", "2a", 0, 0, 0], ["Sb", "2d", 0.5, 0, 0.5], ["O", "4e", 0.1843, 0.1424, 0.3966], ["O", "4e", 0.3788, 0.7223, 0.6926]], "relaxed_in": "r²SCAN", "starting_structure": "a calculated one from the Alexandria database"}, "values": {"r²SCAN_gap_without_the_coupling_eV": 2.35, "r²SCAN_gap_with_the_coupling_eV": 2.15, "valence_top_at": "zone-boundary point k = (0.5, 0, 0)", "conduction_bottom_at": "zone-boundary point k = (0.5, 0, 0)", "valence_spin_splitting_meV": 0, "valence_spin_splitting_coefficient_α_eV_Å": 0, "conduction_spin_splitting_meV": 0, "conduction_spin_splitting_coefficient_α_eV_Å": 0}, "ground_state": {"method": "r²SCAN", "program": "dft", "energy_above_hull_meV_per_atom": 89, "magnetic_order": "none"}, "notes_on_the_results": {"notes": ["Without the coupling, neither edge is a threefold level that lies clear of the other bands, so no split-off energy is given.", "The remaining notes are on the crystal's structure and ground state.", "The crystal lies 89 meV per atom above another structure of this formula, a measured one (COD 1558107) in space group C2/c.", "Without spin–orbit coupling, a wide gap in r²SCAN of an oxide of Bi is typically within about 10% of the measured edge of absorption."]}, "run_times": {"this_property": ["r²SCAN+SOC single point with band energies (12 atoms, 60 k-points, with a search for the band edges over many further k-points): 6 s on 16 vCPUs (AMD EPYC)."]}}